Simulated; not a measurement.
{"formula": "C4H5O3F3", "space_group": "P-1", "property": "electric field gradients and quadrupole couplings", "method": {"name": "r²SCAN+rVV10", "program": "dft", "known_error": "In our tests on 74 crystals, 83 quadrupole couplings of various elements lay typically 10% from the measured ones, and within 25% four times in five, though small ones can be far off."}, "notes": ["The gradients are for atoms at rest. Vzz is the tensor's principal value of largest size. A coupling is the size of eQVzz/h, for the isotope's tabulated quadrupole moment Q (Stone, IAEA, INDC(NDS)-0833, 2021). A site's number counts its element's sites in the structure's order.", "Our tests had no ²H. Where water or a CH₃, NH₃ or NH₄ group turns, a measured coupling is an average, and can be far smaller.", "The remaining notes are on the crystal's structure and ground state.", "In a crystal of molecules, the gap in r²SCAN+rVV10 was typically 35 to 45% narrower than by G₀W₀ in our tests."], "caution": "Some of these results are doubtful; see the notes after them.", "structure": {"cell": {"a": 5.794, "b": 5.874, "c": 9.326, "alpha": 95.69, "beta": 92.08, "gamma": 116.98}, "sites": [["C", "2i", 0.0562, 0.1794, 0.3593], ["C", "2i", 0.165, 0.7206, 0.8405], ["C", "2i", 0.2112, 0.8824, 0.714], ["C", "2i", 0.374, 0.1666, 0.7684], ["H", "2i", 0.2371, 0.6325, 0.5635], ["H", "2i", 0.278, 0.2291, 0.8497], ["H", "2i", 0.3544, 0.1265, 0.3317], ["H", "2i", 0.4004, 0.2769, 0.6777], ["H", "2i", 0.4375, 0.8014, 0.1845], ["O", "2i", 0.1428, 0.3172, 0.4747], ["O", "2i", 0.1755, 0.0727, 0.2844], ["O", "2i", 0.3482, 0.805, 0.6151], ["F", "2i", 0.0159, 0.4692, 0.7919], ["F", "2i", 0.0476, 0.7865, 0.9456], ["F", "2i", 0.3911, 0.745, 0.8997]], "relaxed_in": "r²SCAN+rVV10", "starting_structure": "a measured one from the Crystallography Open Database"}, "values": {"sites": {"C1": {"Vzz_1e21_V_per_m2": 3.75, "asymmetry": 0.67}, "C2": {"Vzz_1e21_V_per_m2": -4.14, "asymmetry": 0.02}, "C3": {"Vzz_1e21_V_per_m2": 3.07, "asymmetry": 0.49}, "C4": {"Vzz_1e21_V_per_m2": 1.67, "asymmetry": 0.04}, "H1": {"Vzz_1e21_V_per_m2": 3.42, "asymmetry": 0.16, "isotope": "2H", "quadrupole_coupling_size_MHz": 0.236, "highest_NQR_line_MHz": 0.187}, "H2": {"Vzz_1e21_V_per_m2": 2.82, "asymmetry": 0.04, "isotope": "2H", "quadrupole_coupling_size_MHz": 0.195, "highest_NQR_line_MHz": 0.148}, "H3": {"Vzz_1e21_V_per_m2": 2.52, "asymmetry": 0.15, "isotope": "2H", "quadrupole_coupling_size_MHz": 0.174, "highest_NQR_line_MHz": 0.137}, "H4": {"Vzz_1e21_V_per_m2": 2.76, "asymmetry": 0.05, "isotope": "2H", "quadrupole_coupling_size_MHz": 0.191, "highest_NQR_line_MHz": 0.145}, "H5": {"Vzz_1e21_V_per_m2": 2.79, "asymmetry": 0.05, "isotope": "2H", "quadrupole_coupling_size_MHz": 0.193, "highest_NQR_line_MHz": 0.147}, "O1": {"Vzz_1e21_V_per_m2": -14.4, "asymmetry": 0.16, "Vzz_axis": "at 89° to its shortest bond (to C)", "isotope": "17O", "quadrupole_coupling_size_MHz": 8.94, "highest_NQR_line_MHz": 2.67}, "O2": {"Vzz_1e21_V_per_m2": 12.6, "asymmetry": 0.1, "Vzz_axis": "at 43° to the line to its nearest atom, an H", "isotope": "17O", "quadrupole_coupling_size_MHz": 7.83, "highest_NQR_line_MHz": 2.34}, "O3": {"Vzz_1e21_V_per_m2": -16.5, "asymmetry": 0.95, "Vzz_axis": "at 87° to the line to its nearest atom, an H", "isotope": "17O", "quadrupole_coupling_size_MHz": 10.2, "highest_NQR_line_MHz": 2.73}, "F1": {"Vzz_1e21_V_per_m2": 26.8, "asymmetry": 0.03}, "F2": {"Vzz_1e21_V_per_m2": 27.4, "asymmetry": 0.04}, "F3": {"Vzz_1e21_V_per_m2": 27.2, "asymmetry": 0.01}}}, "ground_state": {"method": "r²SCAN+rVV10", "program": "dft", "energy_above_hull_meV_per_atom": 188, "magnetic_order": "none"}, "notes_on_the_results": {"notes": ["By Löwdin's projections, O1's p orbital along the axis of Vzz holds 1.82 electrons, and the two across it 1.48 each on average; O2's p orbital along the axis of Vzz holds 1.36 electrons, and the two across it 1.72 each on average; O3's p orbital along the axis of Vzz holds 1.91 electrons, and the two across it 1.49 each on average. These counts move charge from anions to cations, so they compare only between sites with like neighbours, and to about 0.03 electron. In our tests such counts followed large changes of a gradient, but not always those of about 10%.", "Where the asymmetry is near 1, Vzz's sign and axis say little.", "The remaining notes are on the crystal's structure and ground state.", "Its volume ends 6% smaller than in the measured structure from which it began. The calculation leaves out thermal and zero-point expansion."]}, "run_times": {"this_property": ["r²SCAN+rVV10 single point with electric field gradients (30 atoms, 144 k-points): 13 s on 16 vCPUs (Intel Xeon).", "r²SCAN+rVV10 single point (30 atoms, 144 k-points): 33 s on 16 vCPUs (Intel Xeon).", "Together these used 12 vCPU-minutes."]}}